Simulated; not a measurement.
{"material": "amorphous SiO₂/largely crystalline HfO₂ with an oxide layer of 50% Hg and 50% Zr", "family": "dipole layers between amorphous silica and largely crystalline hafnia", "design": {"dopant": "Zr", "codopant": "Hg", "share": 50}, "added_cations_1e14_per_cm2": {"Hg": 3.63, "Zr": 3.63}, "method": "Learned potentials made this structure. NEP89 quenched the two films, and PET-MAD relaxed them, and then, with every mass set to 25 u, melted the middle of the stack at 5000 K, held it at 3200 K for 4.5 ps, cooled it to 1400 K in 9 ps and then to 100 K, and relaxed it. r²SCAN at 500 eV (PAW, Γ point, dipole correction) then relaxed it for up to 12 steps, towards 0.12 eV/Å. Atoms tagged 0 stayed where the potentials put them, and those tagged 2 moved as one body. The undoped stacks' and crystalline oxides' values were calculated beforehand in the DFT code, with the same PAW files. A threshold shift is the vacuum step of a blank, which is the same stack with a layer of HfO₂, less this stack's.", "check_against_measurements": "This method missed its check: for six elements, differences between mean shifts were 0.32 V off, where 0.25 was allowed and predicting no change gives 0.44. That supports a large change's direction, and not its size. The other quantities are unchecked. No measured shift was compared for Hg. No measured shift was compared for Zr.", "limits": "There is no silicon channel, gate metal or fixed charge, and the layer was put at the interface by hand. The potentials have no explicit long-range electrostatics. PET-MAD's energies favour large dipoles more than r²SCAN's do, so it probably exaggerates differences between layers. The slab's free faces can set its gap. The melt's height is fixed by an assumed volume for each oxide, which the added thickness mostly repeats.", "note": "This is one small glass. Its step scatters from glass to glass by 0.6 to 1.2 V, depending on the layer, so only the mean of many is a prediction. A state's shares are as the DFT code divides it among the atoms, and another division would give other shares.", "zero_of_the_shifts": "The blank only adds HfO₂ to HfO₂, which should shift nothing, yet its vacuum step lies 0.26 ± 0.05 V from that of the stack with no layer, for an unknown cause. So the zero of these shifts is unsure by about that much, and those from the blank were mostly more negative than the measured ones.", "r2SCAN": {"vacuum_step_hafnia_less_silica_eV": -0.532, "slab_gap_eV": 3.148, "highest_filled_state_shares": {"O": 0.95, "Si": 0.0, "Hf": 0.05, "Hg": 0.0, "Zr": 0.0}, "lowest_empty_state_shares": {"O": 0.54, "Si": 0.03, "Hf": 0.01, "Hg": 0.38, "Zr": 0.05}, "threshold_shift_V": -1.364, "largest_force_left_eV_per_angstrom": 0.091, "dopants": {"Hg": {"effective_coordination_number": 2.3, "oxygen_bond_angstrom": 2.047, "share_of_its_oxygens_on_Si": 0.44, "share_of_its_oxygens_on_Hf": 0.22}, "Zr": {"effective_coordination_number": 5.11, "oxygen_bond_angstrom": 2.071, "share_of_its_oxygens_on_Si": 0.33, "share_of_its_oxygens_on_Hf": 0.61}}, "Si_O_Si_bridges": 44, "oxygens_on_one_Si": 8, "O_O_bonds": 0}, "structure_from_the_learned_potentials": {"cell_angstrom": [10.5, 10.5, 29.0], "elements": "O O O O Si Si O Si Si Si Si O O Si O O O O Si O O O Si O O O Si Si O Si Si Si Si O O O O Si O O O Si O Si O O O O Si O O O O O O Si Si O Si O O O O O Si O O O O Si O O Hf O O O O O O O O O O O O O O Hf O Hf O Hf O O Hf O O O O O Hf Hf O Hf O O O O O Hf O Hf Hf Hf O Hf O Hf O Hf O O O O O O Hf Hf Hf O Hf O O O Hf Hf Hf O O O O Hf Hf O O O O O O O Hg Hg O Zr O Zr Zr Hg O Zr Hg O O O", "tags": "11100110101111110100100100100100010101110111101110000011010011101010010111211112112221122211221212112121222222211222121212121112221211212112111211111111111111111111", "positions_angstrom": [[1.846, 3.206, 10.497], [1.022, 6.604, 13.382], [0.304, 4.414, 14.631], [1.158, 9.436, 7.238], [10.282, 9.322, 8.044], [7.837, 6.596, 11.799], [2.816, 10.113, 10.366], [3.871, 9.848, 6.552], [0.216, 3.077, 13.741], [7.702, 5.45, 6.504], [4.083, 0.059, 9.417], [6.845, 7.731, 12.553], [0.033, 1.764, 14.641], [0.536, 7.014, 11.892], [3.555, 1.526, 11.939], [9.596, 3.234, 12.576], [6.388, 6.367, 6.305], [1.109, 8.538, 11.681], [8.786, 3.986, 8.897], [4.925, 8.612, 6.382], [10.296, 4.419, 9.224], [4.45, 1.598, 8.874], [5.206, 7.167, 7.065], [8.729, 0.443, 11.833], [5.641, 7.363, 8.63], [8.546, 9.056, 5.464], [5.167, 7.984, 12.487], [4.771, 2.083, 7.361], [7.656, 3.997, 5.769], [1.263, 4.602, 9.867], [1.164, 9.407, 5.626], [3.706, 4.853, 7.961], [9.131, 0.048, 5.867], [4.767, 5.064, 9.273], [3.899, 6.18, 7.025], [8.122, 3.6, 10.38], [9.299, 10.493, 7.497], [8.139, 3.662, 12.039], [5.415, 1.039, 13.785], [4.887, 7.46, 14.033], [9.624, 7.906, 7.584], [1.264, 9.887, 10.749], [4.702, 7.085, 11.201], [6.221, 2.402, 14.186], [5.452, 9.931, 9.935], [0.422, 7.996, 5.218], [0.997, 0.828, 11.486], [5.17, 3.518, 14.698], [5.499, 6.4, 9.9], [3.931, 3.467, 7.129], [6.352, 2.299, 7.228], [4.395, 0.877, 6.317], [0.125, 0.099, 5.161], [2.744, 9.601, 5.368], [2.849, 0.258, 14.151], [2.027, 2.098, 11.692], [9.46, 7.758, 5.948], [7.038, 6.269, 10.436], [7.792, 2.586, 6.575], [8.871, 6.288, 5.728], [7.889, 5.198, 12.593], [6.971, 2.812, 12.768], [1.13, 5.878, 10.891], [8.246, 1.367, 5.585], [4.059, 0.47, 13.11], [8.867, 2.793, 7.786], [1.658, 2.921, 13.022], [2.251, 5.004, 8.659], [7.91, 5.144, 8.109], [1.265, 5.703, 14.745], [3.472, 9.816, 8.14], [0.156, 9.584, 9.588], [1.875, 2.519, 18.369], [5.93, 0.814, 18.156], [1.421, 9.532, 23.836], [6.268, 7.711, 18.398], [3.1, 5.946, 20.175], [3.166, 0.739, 18.36], [8.343, 4.144, 18.216], [6.664, 6.034, 23.839], [3.177, 9.461, 20.202], [3.085, 2.636, 20.095], [1.736, 7.782, 22.02], [9.479, 9.537, 23.787], [9.475, 6.041, 23.794], [0.78, 6.59, 15.998], [2.321, 2.411, 16.368], [5.516, 0.784, 23.408], [4.266, 4.291, 21.826], [8.108, 6.037, 22.317], [3.257, 7.7, 18.271], [4.659, 7.707, 19.724], [4.266, 0.784, 21.821], [6.991, 4.286, 22.024], [7.011, 5.782, 18.188], [6.99, 0.785, 22.023], [5.642, 5.838, 19.808], [4.222, 6.044, 23.785], [8.43, 0.864, 18.158], [0.751, 4.334, 18.206], [5.52, 4.286, 23.411], [4.572, 0.755, 19.736], [6.99, 7.786, 22.026], [4.481, 4.213, 19.695], [1.739, 0.784, 22.019], [9.518, 0.785, 21.833], [9.478, 2.535, 23.788], [6.664, 9.536, 23.839], [1.736, 4.288, 22.014], [2.854, 9.533, 22.303], [4.223, 9.536, 23.776], [9.786, 0.762, 19.662], [2.009, 9.505, 18.53], [0.273, 0.784, 23.414], [9.517, 4.288, 21.834], [5.515, 7.785, 23.412], [0.389, 6.074, 20.001], [0.274, 4.284, 23.415], [8.37, 6.152, 19.885], [0.271, 7.782, 23.418], [0.459, 9.6, 19.923], [1.42, 6.03, 23.838], [8.348, 9.565, 20.193], [1.42, 2.537, 23.831], [6.726, 9.161, 16.259], [0.352, 2.477, 19.816], [7.113, 2.464, 18.555], [2.856, 6.035, 22.306], [8.106, 9.536, 22.316], [4.223, 2.536, 23.775], [9.768, 4.298, 19.663], [6.664, 2.535, 23.835], [3.261, 4.463, 18.003], [8.861, 8.551, 18.022], [8.108, 2.535, 22.314], [9.75, 7.869, 19.738], [2.855, 2.537, 22.301], [5.671, 2.545, 20.01], [8.357, 2.5, 20.193], [9.518, 7.782, 21.833], [0.688, 7.785, 18.178], [1.824, 6.068, 18.574], [7.075, 9.592, 18.396], [4.265, 7.784, 21.823], [5.563, 6.075, 16.336], [10.208, 9.86, 15.724], [0.747, 0.766, 17.884], [8.136, 6.567, 16.582], [5.651, 9.529, 19.92], [4.591, 9.496, 12.515], [7.074, 0.083, 10.832], [8.579, 0.683, 15.654], [7.206, 2.176, 15.454], [9.821, 7.944, 16.352], [9.378, 7.135, 11.675], [4.319, 4.538, 16.147], [1.507, 0.757, 15.681], [8.842, 9.515, 13.222], [2.23, 9.413, 16.428], [6.794, 7.492, 15.359], [3.481, 8.332, 15.303], [8.699, 7.94, 14.543], [5.785, 4.005, 17.89], [2.823, 5.39, 15.089]]}, "structure_after_r2SCAN": {"cell_angstrom": [10.5, 10.5, 29.0], "elements": "O O O O Si Si O Si Si Si Si O O Si O O O O Si O O O Si O O O Si Si O Si Si Si Si O O O O Si O O O Si O Si O O O O Si O O O O O O Si Si O Si O O O O O Si O O O O Si O O Hf O O O O O O O O O O O O O O Hf O Hf O Hf O O Hf O O O O O Hf Hf O Hf O O O O O Hf O Hf Hf Hf O Hf O Hf O Hf O O O O O O Hf Hf Hf O Hf O O O Hf Hf Hf O O O O Hf Hf O O O O O O O Hg Hg O Zr O Zr Zr Hg O Zr Hg O O O", "tags": "11100110101111110100100100100100010101110111101110000011010011101010010111211112112221122211221212112121222222211222121212121112221211212112111211111111111111111111", "positions_angstrom": [[1.87, 3.182, 10.438], [0.87, 6.619, 13.375], [0.236, 4.353, 14.529], [1.158, 9.436, 7.238], [10.282, 9.322, 8.044], [7.817, 6.552, 11.767], [2.842, 10.035, 10.358], [3.871, 9.848, 6.552], [0.207, 3.045, 13.599], [7.702, 5.45, 6.504], [4.09, 0.054, 9.415], [6.79, 7.661, 12.52], [-0.075, 1.69, 14.39], [0.491, 6.986, 11.852], [3.598, 1.508, 11.833], [9.662, 3.29, 12.38], [6.388, 6.367, 6.305], [1.09, 8.5, 11.653], [8.786, 3.986, 8.897], [4.925, 8.612, 6.382], [10.289, 4.416, 9.242], [4.45, 1.598, 8.874], [5.206, 7.167, 7.065], [8.802, 0.464, 11.689], [5.641, 7.363, 8.63], [8.546, 9.056, 5.464], [5.113, 7.944, 12.401], [4.771, 2.083, 7.361], [7.656, 3.997, 5.769], [1.267, 4.586, 9.863], [1.164, 9.407, 5.626], [3.706, 4.853, 7.961], [9.131, 0.048, 5.867], [4.786, 5.029, 9.236], [3.899, 6.18, 7.025], [8.066, 3.585, 10.329], [9.299, 10.493, 7.497], [8.146, 3.637, 11.979], [5.433, 0.982, 13.68], [4.784, 7.396, 13.904], [9.624, 7.906, 7.584], [1.283, 9.852, 10.734], [4.66, 7.043, 11.126], [6.196, 2.36, 14.097], [5.479, 9.937, 9.883], [0.422, 7.996, 5.218], [1.038, 0.81, 11.433], [5.112, 3.488, 14.458], [5.494, 6.365, 9.868], [3.931, 3.467, 7.129], [6.352, 2.299, 7.228], [4.395, 0.877, 6.317], [0.125, 0.099, 5.161], [2.744, 9.601, 5.368], [2.833, 0.207, 13.991], [2.066, 2.08, 11.631], [9.46, 7.758, 5.948], [7.021, 6.233, 10.405], [7.792, 2.586, 6.575], [8.871, 6.288, 5.728], [7.849, 5.155, 12.563], [7.057, 2.724, 12.735], [1.151, 5.841, 10.906], [8.246, 1.367, 5.585], [4.075, 0.428, 13.005], [8.867, 2.793, 7.786], [1.69, 2.902, 12.958], [2.251, 5.004, 8.659], [7.91, 5.144, 8.109], [1.202, 5.635, 14.653], [3.472, 9.816, 8.14], [0.166, 9.568, 9.58], [1.702, 2.484, 18.073], [5.764, 0.77, 17.825], [1.234, 9.495, 23.516], [6.126, 7.684, 18.094], [2.932, 5.917, 19.847], [3.013, 0.69, 18.03], [8.19, 4.114, 17.907], [6.477, 5.997, 23.519], [3.018, 9.415, 19.889], [2.918, 2.601, 19.77], [1.549, 7.745, 21.699], [9.292, 9.5, 23.466], [9.288, 6.004, 23.474], [0.775, 6.436, 15.988], [2.153, 2.369, 16.084], [5.329, 0.747, 23.088], [4.079, 4.254, 21.506], [7.921, 6.0, 21.997], [3.124, 7.667, 17.933], [4.497, 7.674, 19.409], [4.079, 0.747, 21.501], [6.805, 4.249, 21.703], [6.875, 5.757, 17.891], [6.804, 0.748, 21.703], [5.484, 5.803, 19.484], [4.035, 6.007, 23.464], [8.275, 0.827, 17.853], [0.591, 4.27, 17.916], [5.333, 4.249, 23.091], [4.415, 0.727, 19.414], [6.803, 7.749, 21.706], [4.31, 4.188, 19.393], [1.552, 0.747, 21.699], [9.331, 0.749, 21.513], [9.291, 2.498, 23.468], [6.478, 9.499, 23.519], [1.55, 4.251, 21.694], [2.667, 9.496, 21.983], [4.036, 9.5, 23.456], [9.605, 0.732, 19.376], [1.83, 9.48, 18.266], [0.086, 0.747, 23.094], [9.33, 4.251, 21.514], [5.329, 7.748, 23.092], [0.21, 6.03, 19.665], [0.087, 4.248, 23.095], [8.198, 6.135, 19.577], [0.084, 7.746, 23.097], [0.286, 9.59, 19.66], [1.233, 5.994, 23.517], [8.166, 9.526, 19.876], [1.234, 2.501, 23.51], [6.64, 9.114, 15.926], [0.185, 2.434, 19.522], [6.947, 2.426, 18.198], [2.67, 5.999, 21.986], [7.919, 9.499, 21.995], [4.036, 2.5, 23.455], [9.606, 4.255, 19.356], [6.478, 2.498, 23.515], [3.109, 4.441, 17.685], [8.743, 8.569, 17.71], [7.921, 2.498, 21.994], [9.577, 7.845, 19.45], [2.668, 2.5, 21.981], [5.505, 2.515, 19.665], [8.177, 2.456, 19.863], [9.332, 7.746, 21.513], [0.541, 7.789, 17.953], [1.645, 6.03, 18.225], [6.912, 9.557, 18.08], [4.078, 7.747, 21.503], [5.545, 6.039, 16.06], [10.085, 9.798, 15.422], [0.59, 0.722, 17.582], [8.099, 6.544, 16.331], [5.483, 9.501, 19.597], [4.609, 9.471, 12.4], [7.134, 0.082, 10.731], [8.476, 0.632, 15.458], [7.102, 2.158, 15.429], [9.774, 7.888, 16.131], [9.35, 7.069, 11.555], [4.274, 4.523, 15.909], [1.388, 0.684, 15.445], [8.878, 9.499, 13.048], [2.003, 9.295, 16.163], [6.775, 7.442, 15.049], [3.38, 8.244, 15.169], [8.71, 7.858, 14.287], [5.627, 3.976, 17.576], [2.778, 5.352, 14.824]]}, "run_times": ["melt and quench of 2 cells with the learned potential PET-MAD, 64 runs (164 atoms): 2,432 to 6,068 s each on 4 vCPUs (AMD EPYC, Intel Xeon).", "r²SCAN relaxation, 117 runs (164 atoms): 139 to 2,108 s each on 16 vCPUs (AMD EPYC, Intel Xeon).", "HSE06 single point, 2 runs (164 atoms): 415 to 482 s each on 16 vCPUs (AMD EPYC)."]}